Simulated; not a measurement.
{"formula": "Zr5Ru19P12", "space_group": "P-62m", "property": "orbital make-up of the electronic states", "method": {"name": "r²SCAN, with Löwdin's projections of the states", "program": "our DFT code", "known_error": "In our tests on 61 crystals, our DFT code and VASP agreed within 0.05 eV on a centre and 1 point on a share nine times in ten, but another choice of orbitals often changes a share by 10 to 60% of itself, and typically moves a centre by 0.1 eV, or by 0.3 for an early metal's d and 0.7 for a metal's p."}, "notes": ["Our DFT code projects the states on free atoms' orbitals, made orthogonal by Löwdin's method, and our own script averages over energy, so counts and shares are approximate.", "A shell's centre is the mean energy of the middle 80% of its filled states, over all its element's atoms, and its marks are the means around their 10% and 90% points. Its count includes its share of the bonds, so a formally empty shell has one too.", "Energies are from the Fermi level, and states are counted down to −12 eV, or −17 for Zr 4d and P 3p. A shell may have gaps between its marks, so its centre is a mean and needn't be a level. Weight in a distant band can pull a mark far out, and the centre too.", "Densities of states are of both spins, and are converged to about 5%, except beside narrow peaks and in dips. Those at the Fermi level are averaged over about 0.1 eV, so beside a steep edge they take in its tail.", "The rest of the states lies in shells that aren't named, such as most elements' outer s, or in no orbital, as between the atoms. Most metals' empty p shells aren't projected on, so their neighbours' counts and shares take in part of that weight."], "structure": {"cell": {"a": 12.334, "c": 3.891}, "sites": [["Zr", "2c", "1/3", "2/3", 0], ["Zr", "3g", 0.1897, 0, 0.5], ["Ru", "1a", 0, 0, 0], ["Ru", "3f", 0.5556, 0, 0], ["Ru", "3g", 0.7209, 0, 0.5], ["Ru", "6j", 0.1843, 0.8101, 0], ["Ru", "6k", 0.1281, 0.4942, 0.5], ["P", "3f", 0.3707, 0, 0], ["P", "3f", 0.8194, 0, 0], ["P", "6k", 0.1728, 0.6938, 0.5]], "relaxed_in": "r²SCAN", "starting_structure": "a calculated one from the Materials Cloud three-dimensional crystals database, as copied in the data set Massive Atomic Diversity"}, "values": {"filled_shells": {"Zr 4d": {"electrons_per_atom": 2.9, "centre_eV": -2.49, "lower_mark_eV": -7.0, "upper_mark_eV": -0.5}, "Ru 4d": {"electrons_per_atom": 7.3, "centre_eV": -2.83, "lower_mark_eV": -6.0, "upper_mark_eV": -0.8}, "P 3p": {"electrons_per_atom": 3.4, "centre_eV": -5.36, "lower_mark_eV": -6.9, "upper_mark_eV": -2.1}}, "states_at_the_fermi_level_per_eV_per_atom": 0.46, "mean_states_per_eV_per_atom_in_ranges_from_the_fermi_level": {"−1.5 to 0 eV": 0.89, "−0.3 to 0 eV": 0.47, "0 to 0.3 eV": 0.36, "0 to 1.5 eV": 0.43}, "shares_at_the_fermi_level_percent": {"Ru 4d": 60, "Zr 4d": 20, "P 3p": 11, "the rest": 9}, "states_at_the_fermi_level_per_eV_per_atom_of_its_element": {"Zr 4d": 0.66, "Ru 4d": 0.52, "P 3p": 0.16}}, "ground_state": {"method": "r²SCAN", "program": "our DFT code", "energy_above_hull_meV_per_atom": 0, "magnetic_order": "none"}, "notes_on_the_results": {"notes": ["Within 1.5 eV of the Fermi level the density of states, per eV and atom and averaged over about 0.1 eV, is highest (1.25) at the lower end of that range. Within 1.5 eV of the Fermi level it is lowest (0.19) at +0.40 eV."]}, "run_times": {"this_property": ["Our DFT code, r²SCAN single point with density of states (36 atoms, 144 k-points, 612-point k-mesh for the density of states): 3.9 min on 16 vCPUs (AMD EPYC)."]}}